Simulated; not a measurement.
{"formula": "Zr3Pt2CuAl3", "space_group": "P-62m", "property": "plasma frequency and Fermi velocity", "method": {"name": "r²SCAN", "program": "The DFT code and BoltzTraP2 26.3.1", "known_error": "In our tests on 28 metals, its plasma frequencies missed the measured ones by 13% in the median and were mostly too high, most of all in the magnets Fe and FeSn, at 1.7 and 2.6 times the measured."}, "notes": ["BoltzTraP2 interpolated the bands from 273 irreducible k-points. The sums over the Fermi surface are at 300 K, without spin–orbit coupling. The plasma frequency is Drude's, unscreened. All electrons are taken to have one mean free path λ, which isn't calculated. Correlations that make electrons heavier are left out."], "values": {"plasma_frequency_eV": 2.36, "rms_fermi_velocity_1e5_m_per_s": 2.74, "resistivity_times_mean_free_path_1e-16_ohm_m2": 28.2, "lowest_plasma_frequency_eV": 1.36, "highest_plasma_frequency_eV": 3.61, "resistivity_times_mean_free_path_along_best_axis_1e-16_ohm_m2": 13.2, "resistivity_times_mean_free_path_along_worst_axis_1e-16_ohm_m2": 65.8}, "structure": {"cell": {"a": 6.94, "c": 3.75}, "sites": [["Zr", "3f", 0.4065, 0, 0], ["Pt", "2d", "1/3", "2/3", 0.5], ["Cu", "1a", 0, 0, 0], ["Al", "3g", 0.7575, 0, 0.5]], "relaxed_in": "r²SCAN", "starting_structure": "a calculated one from the Open Quantum Materials Database"}, "ground_state": {"method": "r²SCAN", "program": "dft", "energy_above_hull_meV_per_atom": 38, "magnetic_order": "none"}, "notes_on_the_results": {"notes": ["The plasma frequency is 1.36 eV in the ab plane and 3.61 along c, with a root mean square of 2.36. On their own k-mesh, these sums have 0.49 states per eV and atom at the Fermi level.", "The resistivity times λ is 65.8 × 10⁻¹⁶ Ω m² in the ab plane and 13.2 along c, with a harmonic mean of 28.2."]}, "run_times": {"this_property": ["r²SCAN single point with band energies (9 atoms, 396 k-points, bands at 56 k-points): 19 s on 4 vCPUs (AMD EPYC).", "r²SCAN single point with band energies, 4 runs (9 atoms, 396 k-points): from 10 s (bands at 140 k-points) to 20 s (bands at 320 k-points) on 16 vCPUs (AMD EPYC), summing to 56 s.", "BoltzTraP2, band interpolation and Boltzmann transport, 3 runs (9 atoms, 6 bands): from 4 s (56 irreducible k-points) to 6 s (273 irreducible k-points) on 4 vCPUs (AMD EPYC), summing to 15 s.", "Together these used 17 vCPU-minutes."]}}